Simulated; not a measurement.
{"defect": "interstitial C", "place": "0.6 Å into the amorphous SiO₂ from interface 2, the C face, (000-1), of 4H-SiC under nitrided SiO₂", "stack": "nitrided SiO₂ on the polar faces of 4H-SiC", "series": ["interstitial C in a stack of nitrided SiO₂ on the polar faces of 4H-SiC, by its depth at interface 2, the C face, (000-1), of 4H-SiC under nitrided SiO₂"], "model": "The clean cell has 283 atoms and is 11.1 × 11.1 Å in the plane. It repeats 15 Å of 4H-SiC and 12 Å of amorphous SiO₂, with no vacuum. In the plane the 4H-SiC has r²SCAN's lattice constant (a = 3.078 Å). The film is one small, fully bonded network of about 2.3 g/cm³, which stands in for the glass. It has five N atoms near interface 1, but its band edges and permittivity are taken as the pure oxide's. Interface 1 has six Si–O and five Si–N bonds to the film, with one C adatom on three Si. Interface 2 has three C–Si and three C–O bonds to the film, with eight threefold N atoms in place of C. The cell is one of 48 networks that were annealed by switching bonds under a model of springs, with three H atoms on chosen sorts of site. The learned potential PET-MAD relaxed the lowest, and r²SCAN chose among eight for a low energy, a clean gap, a small field in the channel and a usual density. The cell was aged until 47 anneals and pushes with PET-MAD proposed nothing that r²SCAN put 0.01 eV lower. r²SCAN then relaxed its atoms and its period. A real interface has many local structures, and this is only one.", "method": "Plane-wave PAW DFT in our DFT code, with waves that fade out about a cutoff of 510 eV and end at 561, the one k-point (¼, ¼, ¼) and 0.01 eV of Gaussian smearing. The meta-GGA r²SCAN and the screened hybrid HSE06 each relaxed all the atoms, at a fixed lattice. The learned potential PET-MAD, which knows no charge, relaxed 82 starts near this site and proposed 32 forms. Rough neutral single points, and then the relaxed states' orbitals, suggested which charges could be stable with the Fermi level between about -1.6 and 4.7 eV on HSE06's scale below. No charge past ±4 was tried, nor past ±2 in a cell that differs from the clean one only by an O atom or an added H. r²SCAN relaxed the likeliest forms, and some that were built by rule, with the charge +2, +1, 0, −1, −2, −3 or −4. In each charge that it held, it also relaxed any new form among the lowest two that another learned potential found from those forms and 32 or more distortions. That search had two rounds, whose starts and forms are counted together, repeats included. The second had more and other distortions, and handed up to twice as many forms to r²SCAN. HSE06 relaxed the lowest of them and further starts, with the charge +2, +1, 0, −1 or −2. Each charge's lowest state was then solved again, in every functional, with a free spin and a search for lower electronic states. A charge counts only if it stays at the defect. Its periodic images are removed by this study's own solution of Komsa and Pasquarello's model, with a Gaussian charge and a fitted dipole between layers of calculated permittivity, lined up at the far atoms. As a check, HSE06 relaxed each state again in a cell of twice the area, without that search. A layer's band edges are calculated apart, in the same functional on a k-mesh, and lined up by the potential at its inner atoms. They are the bulk material's, and lack a thin layer's confinement, though a monolayer's are those of the lone sheet. A crystal's have r²SCAN's shift from spin–orbit coupling, which nothing else has, and a glass's lie in the tails of its bands. No energy has vibrations or temperature.", "known_errors": "Against 10 measured levels of dangling bonds at Si and SiC under SiO₂, HSE06 was 0.58 eV off on average (28% of the gap). That failed our check, as it did no better between like cases than predicting no change. On Si its +1/0 levels were on average 0.31 eV too low (28%), and its 0/−1 levels 0.13 eV too high (12%). On SiC those of a C adatom over a second-layer C, which may not be the measured centre, were 2.01 eV too high (62%). On the hollow site, which was tried afterwards, its +1/0 level was 0.43 eV too low (13%), and its 0/−1 level 0.92 eV too high (28%). Against 46 measured levels of main-group defects in bulk crystals, placed in the middle of such stacks' channels, HSE06 gave a value for 43, and was 0.13 eV off on average (7% of the gap). That missed our marks, but beat predicting no change between like cases. Against 24 measured levels of transition metals placed likewise, HSE06 was 0.18 eV off on average (13% of the gap). That passed our check. Against 9 measured levels in insulators, which are less surely assigned, HSE06 gave a value for 7, and was 0.54 eV off on average (8% of the insulator's calculated gap), mostly too low. That missed our marks, but beat predicting no change between like cases. Against 36 measured valence offsets at insulators, HSE06 was 0.73 eV off on average (36% of their size), mostly too low. That missed our marks, but beat predicting no change between like cases. HSE06's isotropic hyperfine couplings were a median of 22% from 9 measured ones. That missed our marks, but beat predicting no change between like cases. A 4×4 k-mesh moved r²SCAN's formation energies of seven defects by up to 0.03 eV (about 1%) in a stack on Si that is 12 Å wide, and a Si vacancy's by 0.18 eV (about 5%) in one of 11 Å. The search for forms had one round unless the method says two, and it can miss a lower one, above all in a glass. After one round, a harder search put some charge over 0.1 eV lower in r²SCAN in 18 of 70 random defects, by 0.55 eV on average (19% of those formation energies) and up to 1.3. After two, a third round did so in 8 of 50 others, by 0.47 eV on average (23% of those formation energies) and up to 1.0. A state with fewer than two unpaired electrons had our DFT code's light search for lower electronic states, and its standard one lowered none of 180 such states. In 139 defects, VASP's r²SCAN levels on the same structures differed by 0.02 eV on average (0.8% of the first layer's HSE06 gap).", "notes": ["In HSE06 these atoms have left their sites in the clean stack, by up to 2.2 Å: in charge +1, 0, −1 and −2, O233. The energies and levels of such a charge include that rearrangement.", "In HSE06's charge −1 and −2 the added atom has pushed one of the stack's own over 2 Å away. The place given is the added atom's, and the trap may lie several Å from it.", "The defect may have further levels in its own layer's wider gap, since a charge whose orbital lies in the bands of 4H-SiC can't be kept on it here.", "At a level outside the gap of 4H-SiC, one of the two charges would in time give its carrier to those bands. It stays at the defect here, since this thin cell's gap is wider or its own atoms hold it."], "conventions": "Edges, levels and orbitals count from each functional's own valence edge of 4H-SiC, where that layer comes nearest to the defect. A formation energy has the Fermi level there, and exchanges atoms with graphite. A solid element has its r²SCAN structure, a dense k-mesh, and no spin unless it's Cr, Mn, Fe, Co or Ni. Atoms keep their numbers in the clean stack. The near atoms' places count from the defect's centre, with z across the layers. Each is at its periodic image nearest that, so a bond may cross the cell's edge. An IAO charge is an atom's charge in our DFT code's intrinsic atomic orbitals. A distortion includes any shift of whole layers against each other, which so small a cell can exaggerate.", "band_edges_eV": {"HSE06": {"4H-SiC": {"valence": 0.0, "conduction": 3.13}, "amorphous SiO₂": {"valence": -2.27, "conduction": 5.2}}, "HISS": {"4H-SiC": {"valence": 0.0, "conduction": 3.67}, "amorphous SiO₂": {"valence": -2.63, "conduction": 5.92}}, "TASK": {"4H-SiC": {"valence": 0.0, "conduction": 2.96}, "amorphous SiO₂": {"valence": -2.09, "conduction": 6.4}}, "r²SCAN": {"4H-SiC": {"valence": 0.0, "conduction": 2.6}, "amorphous SiO₂": {"valence": -1.84, "conduction": 4.52}}, "G₀W₀ from HSE06, in the bulk crystal, on HSE06's scale, with no like correction to the defect's levels": {"known_error": "G₀W₀'s edges aren't shown to be better than the hybrids'. It has no vertex terms or vibrations, its gap of Si is 1.41 eV, or 26% over the 1.12 measured at room temperature, and a start from r²SCAN made seven crystals' gaps 6 to 15% narrower.", "4H-SiC": {"valence": -0.68, "conduction": 3.01}}}, "lowest held charges as the Fermi level rises through the gap of 4H-SiC": {"HSE06": ["+2", "0"], "HISS": ["+2", "0", "−1"], "TASK": ["+2", "0"], "r²SCAN": ["0"]}, "charge_transition_levels": [{"charges": "+2/+1", "eV": {"TASK": 0.28, "r²SCAN": -0.14}, "against 4H-SiC": {"in the gap": ["HSE06", "HISS", "TASK"], "under the valence edge": ["r²SCAN"]}, "in_HSE06": {"both_charges_can_be_the_lowest": false, "mass_weighted_distortion_angstrom_root_u": 6.4, "note": "The two charges differ in their bonds, so the distortion and any relaxation energy include that rebonding, which may have a barrier.", "from the edges of 4H-SiC, eV": {"over_valence": 0.59, "under_conduction": 2.54}, "from the edges of amorphous SiO₂, eV": {"over_valence": 2.87, "under_conduction": 4.61}, "at the fixed atoms of charge +2": {"vertical_level_eV": 2.1, "relaxation_energy_eV": 1.51}, "eV in a cell of twice the area": 0.59}}, {"charges": "+2/0", "eV": {"HISS": 0.51, "r²SCAN": -0.08}, "against 4H-SiC": {"in the gap": ["HSE06", "HISS", "TASK"], "under the valence edge": ["r²SCAN"]}, "in_HSE06": {"both_charges_can_be_the_lowest": true, "mass_weighted_distortion_angstrom_root_u": 7.0, "note": "The two charges differ in their bonds, so the distortion and any relaxation energy include that rebonding, which may have a barrier.", "from the edges of 4H-SiC, eV": {"over_valence": 0.29, "under_conduction": 2.85}, "from the edges of amorphous SiO₂, eV": {"over_valence": 2.56, "under_conduction": 4.91}, "eV in a cell of twice the area": 0.28}}, {"charges": "+1/0", "eV": {"TASK": -0.08, "r²SCAN": -0.03}, "against 4H-SiC": {"under the valence edge": ["HSE06", "TASK", "r²SCAN"], "in the gap": ["HISS"]}, "in_HSE06": {"both_charges_can_be_the_lowest": false, "from the edges of 4H-SiC, eV": {"over_valence": -0.02, "under_conduction": 3.15}, "from the edges of amorphous SiO₂, eV": {"over_valence": 2.26, "under_conduction": 5.22}, "at the fixed atoms of charge +1": {"vertical_level_eV": 0.78, "relaxation_energy_eV": 0.8}, "eV in a cell of twice the area": -0.03}}, {"charges": "0/−1", "eV": {"HISS": 3.5, "TASK": 2.99, "r²SCAN": 2.68}, "against 4H-SiC": {"over the conduction edge": ["HSE06", "TASK", "r²SCAN"], "in the gap": ["HISS"]}, "in_HSE06": {"both_charges_can_be_the_lowest": true, "mass_weighted_distortion_angstrom_root_u": 16.0, "note": "The two charges differ in their bonds, so the distortion and any relaxation energy include that rebonding, which may have a barrier.", "from the edges of 4H-SiC, eV": {"over_valence": 3.18, "under_conduction": -0.05}, "from the edges of amorphous SiO₂, eV": {"over_valence": 5.46, "under_conduction": 2.01}, "at the fixed atoms of charge −1": {"vertical_level_eV": 1.76, "relaxation_energy_eV": 1.43}, "eV in a cell of twice the area": 3.19}}, {"charges": "−1/−2", "against 4H-SiC": {"over the conduction edge": ["HSE06", "HISS", "TASK", "r²SCAN"]}, "in_HSE06": {"both_charges_can_be_the_lowest": true, "mass_weighted_distortion_angstrom_root_u": 4.0, "note": "The two charges differ in their bonds, so the distortion and any relaxation energy include that rebonding, which may have a barrier.", "from the edges of 4H-SiC, eV": {"under_conduction": -1.12}, "from the edges of amorphous SiO₂, eV": {"over_valence": 6.53, "under_conduction": 0.95}, "at the fixed atoms of charge −2": {"vertical_level_eV": 3.39, "relaxation_energy_eV": 0.87}, "eV in a cell of twice the area": 4.31}}], "U = E(q+1) + E(q−1) − 2E(q), in eV, by q": {"+1": {"HSE06": -0.61, "TASK": -0.37, "r²SCAN": 0.11}, "0": {"HSE06": 3.2, "TASK": 3.07, "r²SCAN": 2.71}}, "charge_states": [{"charge": "+2", "formation_energy_eV": {"HSE06": 1.64, "HISS": 1.27, "r²SCAN": 2.34}, "in_HSE06": {"net_spin_moment_mu_B": 0, "atoms": [{"atom": "C284", "bonds_angstrom": {"O233": 1.178, "C10": 1.276}, "bond_angles_degrees": [173.1], "iao_charge": 0.52}, {"atom": "C10", "bonds_angstrom": {"C284": 1.276, "Si26": 1.993, "Si28": 2.002, "Si23": 2.166}, "bond_angles_degrees": [89.1, 105.0, 111.2, 111.7, 112.6, 125.0], "iao_charge": -0.67, "iao_charge_in_the_clean_stack": -0.55}, {"atom": "O233", "bonds_angstrom": {"C284": 1.178, "Si192": 1.818}, "bond_angles_degrees": [118.3], "iao_charge": -0.32, "iao_charge_in_the_clean_stack": -0.66}], "new_bonds_angstrom": {"C10–C284": 1.28, "O233–C284": 1.18}, "broken_bonds_angstrom": {"C10–O233": 2.45}, "largest_move_of_a_host_atom_angstrom": {"within 5 Å": 0.95, "beyond": 0.42}, "localised_orbitals": [{"eV": 1.75, "spin": "both", "filling": 0.0, "share_on_the_near_atoms": 0.85, "largest_shares": {"C284": 0.39, "O233": 0.12, "Si26": 0.09}}, {"eV": 2.14, "spin": "both", "filling": 0.0, "share_on_the_near_atoms": 0.74, "largest_shares": {"C284": 0.3, "O233": 0.12, "C10": 0.11, "Si23": 0.07}}], "included_correction_for_periodic_images_eV": 0.46, "near_atoms_angstrom": {"C284": [0.11, 0.36], "O233": [0.07, -0.44, -0.67], "C10": [-0.26, 0.57, 1.54], "Si192": [-0.93, 0.08, -2.1], "O242": [-1.5, 1.51, -1.65], "Si23": [-0.8, -1.43, 2.2], "Si28": [1.57, 1.08, 2.15], "O271": [2.42, 0.69, -1.5], "O283": [-1.98, -1.08, -1.96], "N9": [0.49, -2.45, 1.65], "O230": [0.29, 0.17, -3.08], "N14": [2.64, -0.22, 1.67], "Si26": [-1.65, 1.89, 2.07], "N7": [-2.4, -1.77, 1.63], "Si206": [1.71, 1.0, -2.92], "Si25": [2.2, -1.93, 2.13], "N15": [1.79, 2.73, 1.57]}}, "change of HSE06's formation energy in a cell of twice the area, eV": 0.01, "higher_forms_without_the_electronic_search": {"r²SCAN": [{"eV_higher": 0.8, "net_spin_moment_mu_B": 0, "new_bonds_angstrom": {"N9–C284": 1.44, "C10–C284": 1.47, "O233–C284": 1.25}, "broken_bonds_angstrom": {"N9–Si22": 2.82, "C10–O233": 2.47}}, {"net_spin_moment_mu_B": 0, "new_bonds_angstrom": {"Si25–C284": 1.9, "O252–C284": 1.36}, "broken_bonds_angstrom": {"N14–Si25": 2.74}}, {"eV_higher": 1.58, "net_spin_moment_mu_B": 0, "new_bonds_angstrom": {"N9–C284": 1.19, "Si25–C284": 1.9}, "broken_bonds_angstrom": {"N9–Si25": 2.85}}]}}, {"charge": "+1", "formation_energy_eV": {"r²SCAN": 2.2}, "in_HSE06": {"net_spin_moment_mu_B": 1, "atoms": [{"atom": "C284", "bonds_angstrom": {"O233": 1.201, "C10": 1.455, "Si192": 1.977}, "bond_angles_degrees": [97.7, 128.8, 132.8], "iao_charge": 0.16}, {"atom": "O233", "bonds_angstrom": {"C284": 1.201}, "iao_charge": -0.19, "iao_charge_in_the_clean_stack": -0.66}, {"atom": "C10", "bonds_angstrom": {"C284": 1.455, "Si28": 1.955, "Si26": 1.964, "Si23": 2.003}, "bond_angles_degrees": [95.2, 105.4, 108.0, 109.8, 111.1, 126.4], "iao_charge": -0.76, "iao_charge_in_the_clean_stack": -0.55}, {"atom": "Si192", "bonds_angstrom": {"O230": 1.586, "O283": 1.59, "O242": 1.599, "C284": 1.977}, "bond_angles_degrees": [99.5, 103.7, 106.0, 112.0, 114.9, 118.3], "iao_charge": 1.73, "iao_charge_in_the_clean_stack": 1.82}], "new_bonds_angstrom": {"C10–C284": 1.46, "Si192–C284": 1.98, "O233–C284": 1.2}, "broken_bonds_angstrom": {"C10–O233": 2.4, "Si192–O233": 2.45}, "largest_move_of_a_host_atom_angstrom": {"within 5 Å": 1.37, "beyond": 0.14}, "hirshfeld_spins": {"O233": 0.39, "C284": 0.15}, "hyperfine_couplings_MHz": [{"atom": "Si192", "isotope": "Si-29", "isotropic": -151.0, "principal_values": [-180.4, -136.5, -136.2]}, {"atom": "O233", "isotope": "O-17", "isotropic": -29.0, "principal_values": [-176.2, 39.5, 49.7]}, {"atom": "C10", "isotope": "C-13", "isotropic": 20.9, "principal_values": [4.3, 7.2, 51.1]}, {"atom": "C284", "isotope": "C-13", "isotropic": -17.1, "principal_values": [-40.7, -29.1, 18.6]}], "localised_orbitals": [{"eV": 0.29, "spin": "down", "filling": 0.0, "share_on_the_near_atoms": 0.88, "largest_shares": {"O233": 0.35, "C284": 0.17, "Si192": 0.09}}, {"eV": 2.68, "spin": "up", "filling": 0.0, "share_on_the_near_atoms": 0.81, "largest_shares": {"C284": 0.36, "O233": 0.19}}, {"eV": 2.84, "spin": "down", "filling": 0.0, "share_on_the_near_atoms": 0.75, "largest_shares": {"C284": 0.31, "O233": 0.18}}], "included_correction_for_periodic_images_eV": 0.12, "near_atoms_angstrom": {"C284": [0.0, -0.03, 0.07], "O233": [0.74, -0.89, -0.3], "C10": [-0.25, 0.45, 1.42], "Si192": [-0.93, 0.27, -1.65], "Si23": [-0.76, -1.34, 2.16], "O283": [-1.96, -0.93, -1.61], "O230": [0.24, 0.23, -2.72], "Si28": [1.5, 1.02, 2.1], "O242": [-1.59, 1.73, -1.55], "O271": [2.48, 0.86, -1.43], "N9": [0.51, -2.47, 1.7], "Si26": [-1.57, 1.8, 1.96], "N14": [2.66, -0.25, 1.7], "N7": [-2.38, -1.78, 1.65], "Si206": [1.66, 1.03, -2.8], "N15": [1.79, 2.71, 1.56], "Si25": [2.2, -1.94, 2.13]}}, "change of HSE06's formation energy in a cell of twice the area, eV": 0.01, "higher_forms_without_the_electronic_search": {"r²SCAN": [{"eV_higher": 0.2, "net_spin_moment_mu_B": 1, "new_bonds_angstrom": {"C10–C284": 1.37, "O233–C284": 1.25}, "broken_bonds_angstrom": {"C10–O233": 2.36}}, {"eV_higher": 0.26, "net_spin_moment_mu_B": 1, "new_bonds_angstrom": {"Si23–C284": 1.89, "O233–C284": 1.28}, "broken_bonds_angstrom": {"C10–Si23": 2.75, "C10–O233": 2.37}}, {"eV_higher": 0.67, "net_spin_moment_mu_B": 1, "new_bonds_angstrom": {"Si28–C284": 1.92, "O233–C284": 1.28}, "broken_bonds_angstrom": {"C10–Si28": 2.52, "C10–O233": 2.35}}, {"eV_higher": 1.52, "net_spin_moment_mu_B": 1, "new_bonds_angstrom": {"N9–C284": 1.24, "Si25–C284": 1.79}, "broken_bonds_angstrom": {"N9–Si25": 2.89}}, {"eV_higher": 1.72, "net_spin_moment_mu_B": 1, "new_bonds_angstrom": {"N14–C284": 1.24, "Si25–C284": 1.79}, "broken_bonds_angstrom": {"N14–Si25": 2.83}}]}}, {"charge": "0", "formation_energy_eV": {"HSE06": 2.22, "HISS": 2.3, "r²SCAN": 2.17}, "in_HSE06": {"net_spin_moment_mu_B": 0, "atoms": [{"atom": "C284", "bonds_angstrom": {"O233": 1.22, "C10": 1.509, "Si192": 1.854}, "bond_angles_degrees": [106.9, 119.3, 133.4], "iao_charge": 0.05}, {"atom": "C10", "bonds_angstrom": {"C284": 1.509, "Si28": 1.912, "Si26": 1.941, "Si23": 1.958}, "bond_angles_degrees": [96.6, 106.3, 108.2, 109.8, 111.2, 124.2], "iao_charge": -0.81, "iao_charge_in_the_clean_stack": -0.55}, {"atom": "O233", "bonds_angstrom": {"C284": 1.22}, "iao_charge": -0.4, "iao_charge_in_the_clean_stack": -0.66}, {"atom": "Si192", "bonds_angstrom": {"O230": 1.608, "O283": 1.611, "O242": 1.619, "C284": 1.854}, "bond_angles_degrees": [104.3, 105.1, 108.7, 111.4, 112.2, 114.9], "iao_charge": 1.67, "iao_charge_in_the_clean_stack": 1.82}], "new_bonds_angstrom": {"C10–C284": 1.51, "Si192–C284": 1.85, "O233–C284": 1.22}, "broken_bonds_angstrom": {"C10–O233": 2.36, "Si192–O233": 2.5}, "largest_move_of_a_host_atom_angstrom": {"within 5 Å": 1.37, "beyond": 0.16}, "included_correction_for_periodic_images_eV": 0.0, "near_atoms_angstrom": {"C284": [0.0, 0.0, 0.0], "O233": [0.86, -0.83, -0.24], "C10": [-0.23, 0.44, 1.42], "Si192": [0.29, -1.59], "Si23": [-0.73, -1.31, 2.13], "O283": [-1.99, -0.9, -1.65], "Si28": [1.48, 1.0, 2.09], "O230": [0.21, 0.25, -2.73], "O242": [-1.62, 1.75, -1.6], "O271": [2.49, 0.9, -1.44], "Si26": [-1.54, 1.77, 1.96], "N9": [0.51, -2.5, 1.71], "N14": [2.69, -0.24, 1.72], "Si206": [1.64, 1.02, -2.79], "N7": [-2.37, -1.78, 1.65], "Si25": [2.19, -1.93, 2.11], "N15": [1.79, 2.71, 1.57]}}, "change of HSE06's formation energy in a cell of twice the area, eV": 0.0, "higher_forms_without_the_electronic_search": {"r²SCAN": [{"eV_higher": 0.35, "net_spin_moment_mu_B": 0, "new_bonds_angstrom": {"C10–C284": 1.44, "Si28–O233": 1.99, "Si192–C284": 1.86, "O233–C284": 1.25}, "broken_bonds_angstrom": {"C10–O233": 2.21, "Si192–O233": 2.57}}, {"eV_higher": 0.41, "net_spin_moment_mu_B": 0, "new_bonds_angstrom": {"C10–C284": 1.47, "Si23–O233": 1.93, "Si192–C284": 1.87, "O233–C284": 1.26}, "broken_bonds_angstrom": {"C10–O233": 2.25, "Si192–O233": 2.45}}, {"eV_higher": 0.88, "net_spin_moment_mu_B": 0, "new_bonds_angstrom": {"Si23–C284": 1.83}, "broken_bonds_angstrom": {"C10–Si23": 2.63, "C10–O233": 2.33}}, {"eV_higher": 1.02, "net_spin_moment_mu_B": 0, "new_bonds_angstrom": {"C10–C284": 1.37, "Si28–C284": 1.84, "O233–C284": 1.34}, "broken_bonds_angstrom": {"C10–Si28": 2.29, "C10–O233": 2.32}}, {"eV_higher": 1.09, "net_spin_moment_mu_B": 0, "new_bonds_angstrom": {"C10–Si192": 1.99, "O233–C284": 1.13}, "broken_bonds_angstrom": {"C10–O233": 4.03, "Si192–O233": 3.12}}]}}, {"charge": "−1", "formation_energy_eV": {"HSE06": 5.4, "HISS": 5.8}, "in_HSE06": {"net_spin_moment_mu_B": 1, "atoms": [{"atom": "C284", "bonds_angstrom": {"O233": 1.359, "C10": 1.483, "Si192": 1.805}, "bond_angles_degrees": [104.5, 107.1, 142.7], "iao_charge": -0.21}, {"atom": "C10", "bonds_angstrom": {"C284": 1.483, "Si23": 1.867, "Si28": 1.871, "Si26": 1.976}, "bond_angles_degrees": [83.6, 107.4, 113.3, 114.8, 115.9, 117.7], "iao_charge": -0.81, "iao_charge_in_the_clean_stack": -0.55}, {"atom": "O233", "bonds_angstrom": {"C284": 1.359, "Si26": 1.786}, "bond_angles_degrees": [94.9], "iao_charge": -0.59, "iao_charge_in_the_clean_stack": -0.66}, {"atom": "Si192", "bonds_angstrom": {"O230": 1.618, "O283": 1.62, "O242": 1.628, "C284": 1.805}, "bond_angles_degrees": [101.2, 107.1, 109.4, 110.1, 114.0, 114.5], "iao_charge": 1.65, "iao_charge_in_the_clean_stack": 1.82}], "new_bonds_angstrom": {"C10–C284": 1.48, "Si26–O233": 1.79, "Si192–C284": 1.8, "O233–C284": 1.36}, "broken_bonds_angstrom": {"C10–O233": 2.25, "Si192–O233": 2.56}, "largest_move_of_a_host_atom_angstrom": {"within 5 Å": 2.04, "beyond": 0.28}, "hirshfeld_spins": {"C284": 0.5, "O233": 0.17, "Si192": 0.08}, "hyperfine_couplings_MHz": [{"atom": "C284", "isotope": "C-13", "isotropic": 93.3, "principal_values": [28.6, 30.1, 221.3]}, {"atom": "Si28", "isotope": "Si-29", "isotropic": -86.3, "principal_values": [-96.6, -81.4, -80.8]}, {"atom": "O233", "isotope": "O-17", "isotropic": -30.7, "principal_values": [-88.6, -3.0, -0.4]}, {"atom": "Si26", "isotope": "Si-29", "isotropic": -33.2, "principal_values": [-36.5, -32.2, -30.8]}], "localised_orbitals": [{"eV": 2.26, "spin": "up", "filling": 1.0, "share_on_the_near_atoms": 0.93, "largest_shares": {"C284": 0.47, "O233": 0.18}}], "near_atoms_angstrom": {"C284": [-0.48, 0.73, 0.02], "C10": [-0.23, 0.42, 1.44], "Si192": [-0.87, -0.04, -1.57], "O233": [1.95, 0.03], "Si23": [-0.73, -1.26, 2.07], "O230": [0.4, -0.23, -2.56], "O283": [-1.67, -1.44, -1.44], "Si28": [1.44, 1.02, 2.05], "O271": [2.5, 0.81, -1.37], "Si26": [-1.52, 1.88, 1.75], "N9": [0.52, -2.45, 1.64], "O242": [-1.83, 1.1], "N14": [2.67, -0.23, 1.68], "Si206": [1.6, 0.83, -2.69], "N7": [-2.4, -1.75, 1.64], "Si25": [2.19, -1.91, 2.1], "N15": [1.77, 2.75, 1.57]}}, "change of HSE06's formation energy in a cell of twice the area, eV": 0.0, "higher_forms_without_the_electronic_search": {"r²SCAN": [{"eV_higher": 0.21, "net_spin_moment_mu_B": 1, "new_bonds_angstrom": {"C10–C284": 1.49, "Si23–O233": 1.77, "Si192–C284": 1.78, "O233–C284": 1.36}, "broken_bonds_angstrom": {"C10–O233": 2.27, "Si192–O233": 2.45}}, {"eV_higher": 0.26, "net_spin_moment_mu_B": 1, "new_bonds_angstrom": {"C10–C284": 1.47, "Si28–O233": 1.78, "Si192–C284": 1.78, "O233–C284": 1.34}, "broken_bonds_angstrom": {"C10–O233": 2.22, "Si192–O233": 2.61}}, {"eV_higher": 0.41, "net_spin_moment_mu_B": 1, "new_bonds_angstrom": {"C10–C284": 1.52, "Si192–C284": 1.81, "O233–C284": 1.26}, "broken_bonds_angstrom": {"C10–O233": 2.42, "Si192–O233": 2.51}}, {"eV_higher": 0.71, "net_spin_moment_mu_B": 1, "new_bonds_angstrom": {"C10–C284": 1.4, "Si23–C284": 1.76, "O233–C284": 1.4}, "broken_bonds_angstrom": {"C10–Si23": 2.73, "C10–O233": 2.39}}, {"net_spin_moment_mu_B": 1, "new_bonds_angstrom": {"C10–C284": 1.47, "Si28–C284": 1.83, "O233–C284": 1.39}, "broken_bonds_angstrom": {"C10–O233": 2.39}}]}}, {"charge": "−2", "formation_energy_eV": {"HSE06": 9.66, "HISS": 10.65, "r²SCAN": 8.49}, "in_HSE06": {"net_spin_moment_mu_B": 0, "atoms": [{"atom": "C284", "bonds_angstrom": {"C10": 1.494, "O233": 1.503, "Si192": 1.754}, "bond_angles_degrees": [102.9, 104.0, 139.1], "iao_charge": -0.54}, {"atom": "C10", "bonds_angstrom": {"C284": 1.494, "Si28": 1.866, "Si23": 1.885, "Si26": 1.913}, "bond_angles_degrees": [87.6, 111.1, 111.3, 113.0, 114.3, 117.0], "iao_charge": -0.78, "iao_charge_in_the_clean_stack": -0.55}, {"atom": "O233", "bonds_angstrom": {"C284": 1.503, "Si26": 1.81, "Si219": 1.906}, "bond_angles_degrees": [91.2, 116.3, 122.2], "iao_charge": -0.63, "iao_charge_in_the_clean_stack": -0.66}, {"atom": "Si192", "bonds_angstrom": {"O242": 1.632, "O230": 1.637, "O283": 1.645, "C284": 1.754}, "bond_angles_degrees": [99.9, 105.8, 107.5, 107.6, 114.1, 121.0], "iao_charge": 1.58, "iao_charge_in_the_clean_stack": 1.82}], "new_bonds_angstrom": {"C10–C284": 1.49, "Si26–O233": 1.81, "Si192–C284": 1.75, "Si219–O233": 1.91, "O233–C284": 1.5}, "broken_bonds_angstrom": {"C10–O233": 2.34, "Si192–O233": 2.57}, "largest_move_of_a_host_atom_angstrom": {"within 5 Å": 2.17, "beyond": 0.3}, "localised_orbitals": [{"eV": 3.65, "spin": "both", "filling": 1.0, "share_on_the_near_atoms": 0.9, "largest_shares": {"C284": 0.51}}], "included_correction_for_periodic_images_eV": 0.44, "near_atoms_angstrom": {"C284": [-0.42, 0.74, -0.07], "C10": [-0.28, 0.51, 1.4], "Si192": [-0.78, -0.16, -1.53], "O233": [-1.37, 1.91, -0.13], "Si23": [-0.78, -1.2, 2.04], "O230": [0.52, -0.39, -2.5], "Si28": [1.4, 1.05, 2.01], "O283": [-1.56, -1.61, -1.46], "N9": [0.49, -2.41, 1.63], "Si26": [-1.59, 1.87, 1.67], "O242": [-1.77, 0.9, -2.28], "O271": [2.59, 0.85, -1.39], "N14": [2.64, -0.21, 1.67], "Si206": [1.62, 0.76, -2.64], "N7": [-2.43, -1.74, 1.63], "Si25": [2.16, -1.89, 2.08], "Si219": [-2.83, 1.75, -1.33], "N15": [1.76, 2.78, 1.56]}}, "change of HSE06's formation energy in a cell of twice the area, eV": 0.07, "higher_forms_without_the_electronic_search": {"HSE06": [{"eV_higher": 0.21, "net_spin_moment_mu_B": 0, "new_bonds_angstrom": {"C10–C284": 1.45, "Si28–O233": 1.76, "Si192–C284": 1.77}, "broken_bonds_angstrom": {"C10–O233": 2.2, "Si192–O233": 2.58}}], "r²SCAN": [{"eV_higher": 0.17, "net_spin_moment_mu_B": 0, "new_bonds_angstrom": {"C10–C284": 1.45, "Si28–O233": 1.79, "Si192–C284": 1.77, "O233–C284": 1.34}, "broken_bonds_angstrom": {"C10–O233": 2.21, "Si192–O233": 2.59}}, {"eV_higher": 0.49, "net_spin_moment_mu_B": 0, "new_bonds_angstrom": {"C10–C284": 1.42, "Si23–C284": 1.74, "O233–C284": 1.45}, "broken_bonds_angstrom": {"C10–Si23": 2.86, "C10–O233": 2.38}}, {"eV_higher": 0.65, "net_spin_moment_mu_B": 0, "new_bonds_angstrom": {"C10–Si192": 2.07, "C10–C284": 1.47, "Si23–C284": 2.0, "Si28–C284": 1.75, "O233–C284": 1.42}, "broken_bonds_angstrom": {"C10–Si28": 2.86, "C10–O233": 2.25}}]}}], "to_add_to_HSE06's_formation_energies_eV": {"with C from 4H-SiC that is in equilibrium with the element Si": 0.55}, "charges_tried_and_not_held": {"r²SCAN": {"−3": "an electron lay in the stack's own empty states, wholly or in part", "−4": "an electron lay in the stack's own empty states, wholly or in part"}}, "agreement_of_the_functionals": {"formation_energies_of_one_sign": "5 of 5"}, "run_times": ["r²SCAN relaxation in our DFT code, 43 runs (283 to 284 atoms): 42 to 1,314 s each on 16 vCPUs (AMD EPYC, AMD EPYC 9755, Intel Xeon, Intel Xeon 6975P-C).", "search of the defect's forms with the learned potential PET-MAD, 2 runs (284 atoms): 1,010 to 1,356 s each on 16 vCPUs (AMD EPYC).", "r²SCAN single point with a search for lower states in our DFT code, 8 runs (283 to 284 atoms): 96 to 724 s each on 16 vCPUs (AMD EPYC, AMD EPYC 9755, Intel Xeon 6975P-C).", "r²SCAN rough single points on the proposed forms in our DFT code, 8 runs (284 atoms): 70 to 454 s each on 16 vCPUs (AMD EPYC, Intel Xeon).", "relaxations with a learned potential, and not DFT, 10 runs (284 atoms): 9 to 18 s each on one shared H100.", "HSE06 relaxation in our DFT code, 7 runs (283 to 284 atoms): 272 to 3,169 s each on 16 vCPUs (AMD EPYC, Intel Xeon, Intel Xeon 6975P-C, Intel Xeon Platinum 8124M).", "HSE06 single point with a search for lower states in our DFT code, 6 runs (283 to 284 atoms): 30 to 49 s each on one H100.", "HSE06 single point with a search for lower states in our DFT code, 5 runs (284 atoms): 505 to 1,299 s each on 32 vCPUs (AMD EPYC, Intel Xeon).", "HISS single point with a search for lower states in our DFT code, 5 runs (284 atoms): 46 to 50 s each on one H100.", "HISS single point with a search for lower states in our DFT code (283 atoms): 56 s on one H200.", "TASK single point with a search for lower states in our DFT code, 5 runs (284 atoms): 11 to 26 s each on one H100.", "TASK single point with a search for lower states in our DFT code (283 atoms): 86 s on 16 vCPUs (AMD EPYC).", "r²SCAN relaxation in our DFT code (283 atoms): 14 s on one H100.", "HSE06 relaxation in our DFT code (566 atoms): 36 s on one H200.", "HSE06 relaxation in our DFT code, 5 runs (567 atoms): 33 to 66 s each on one H100."]}